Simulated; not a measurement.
{"formula": "Ni3MoO4(TeO3)2", "space_group": "P2_12_12_1", "property": "electric field gradients and quadrupole couplings", "method": {"name": "r²SCAN+U (U = 2.4 eV on Ni and 2.7 eV on Mo)", "program": "our DFT code", "known_error": "In our tests on 74 crystals, none a known magnet or with a U, 83 quadrupole couplings lay typically 10% from the measured ones, but small ones can be far off, and in four salts with nearly degenerate d orbitals Fe's Mössbauer splittings were mostly 1.6 to 3 times too large."}, "notes": ["The gradients are for atoms at rest. Vzz is the tensor's principal value of largest size. A coupling is the size of eQVzz/h, for the isotope's tabulated quadrupole moment Q (Stone, IAEA, INDC(NDS)-0833, 2021). A site's number counts its element's sites in the structure's order.", "Spin–orbit coupling is left out, which can move the gradients at and beside Te. In our tests it moved some heavy elements' by next to nothing, and Bi's in Bi₂Se₃ by over half.", "The gradients are those of the magnetic state, whose order, uneven filling of the orbitals or slight distortion can give a site a gradient or an asymmetry that the structure's symmetry forbids. Where it makes a site's atoms differ, the largest is given. An NQR line leaves out the hyperfine field of that order, which would split it.", "The remaining notes are on the crystal's structure and ground state.", "In our tests on oxides of divalent Mn or Ni, the gap in r²SCAN with a U was mostly too narrow, by up to 1.8 eV.", "r²SCAN+U can choose the wrong magnetic order, or give one to a crystal that really has none."], "caution": "Some of these results are doubtful; see the notes after them.", "structure": {"cell": {"a": 4.963, "b": 10.204, "c": 17.629}, "sites": [["Ni", "4a", 0.2003, 0.2182, 0.0669], ["Ni", "4a", 0.2475, 0.0382, 0.2299], ["Ni", "4a", 0.2479, 0.3903, 0.2158], ["Mo", "4a", 0.2041, 0.5139, 0.8975], ["Te", "4a", 0.1918, 0.7216, 0.1839], ["Te", "4a", 0.1935, 0.0323, 0.9183], ["O", "4a", 0.0422, 0.2129, 0.2307], ["O", "4a", 0.0682, 0.6503, 0.6175], ["O", "4a", 0.0717, 0.1442, 0.7154], ["O", "4a", 0.0732, 0.5774, 0.4556], ["O", "4a", 0.0789, 0.4203, 0.7079], ["O", "4a", 0.0772, 0.4421, 0.3183], ["O", "4a", 0.0803, 0.9793, 0.3319], ["O", "4a", 0.0841, 0.9154, 0.6279], ["O", "4a", 0.0991, 0.8415, 0.4712], ["O", "4a", 0.1096, 0.6489, 0.9487]], "relaxed_in": "r²SCAN+U (U = 2.4 eV on Ni and 2.7 eV on Mo)", "starting_structure": "a measured one from the Crystallography Open Database"}, "values": {"sites": {"Ni1": {"Vzz_1e21_V_per_m2": 7.06, "asymmetry": 0.36, "isotope": "61Ni", "quadrupole_coupling_size_MHz": 27.6, "highest_NQR_line_MHz": 14.1}, "Ni2": {"Vzz_1e21_V_per_m2": -0.81, "asymmetry": 0.72, "isotope": "61Ni", "quadrupole_coupling_size_MHz": 3.17, "highest_NQR_line_MHz": 1.72}, "Ni3": {"Vzz_1e21_V_per_m2": 1.78, "asymmetry": 0.44, "isotope": "61Ni", "quadrupole_coupling_size_MHz": 6.96, "highest_NQR_line_MHz": 3.59}, "Mo": {"Vzz_1e21_V_per_m2": 9.18, "asymmetry": 0.51, "isotope": "95Mo", "quadrupole_coupling_size_MHz": 4.88, "highest_NQR_line_MHz": 1.4}, "Te1": {"Vzz_1e21_V_per_m2": -47.5, "asymmetry": 0.16}, "Te2": {"Vzz_1e21_V_per_m2": -46.9, "asymmetry": 0.17}, "O1": {"Vzz_1e21_V_per_m2": 10.7, "asymmetry": 0.58, "Vzz_axis": "towards a neighbouring Te", "isotope": "17O", "quadrupole_coupling_size_MHz": 6.63, "highest_NQR_line_MHz": 1.88}, "O2": {"Vzz_1e21_V_per_m2": 11.7, "asymmetry": 0.69, "Vzz_axis": "towards a neighbouring Te", "isotope": "17O", "quadrupole_coupling_size_MHz": 7.25, "highest_NQR_line_MHz": 2.02}, "O3": {"Vzz_1e21_V_per_m2": 11.0, "asymmetry": 0.26, "Vzz_axis": "towards a neighbouring Te", "isotope": "17O", "quadrupole_coupling_size_MHz": 6.84, "highest_NQR_line_MHz": 2.02}, "O4": {"Vzz_1e21_V_per_m2": 3.41, "asymmetry": 0.18, "Vzz_axis": "at 20° to its shortest bond (to Mo)", "isotope": "17O", "quadrupole_coupling_size_MHz": 2.11, "highest_NQR_line_MHz": 0.628}, "O5": {"Vzz_1e21_V_per_m2": 10.4, "asymmetry": 0.23, "Vzz_axis": "towards a neighbouring Te", "isotope": "17O", "quadrupole_coupling_size_MHz": 6.47, "highest_NQR_line_MHz": 1.92}, "O6": {"Vzz_1e21_V_per_m2": 3.62, "asymmetry": 0.28, "Vzz_axis": "at 12° to its shortest bond (to Mo)", "isotope": "17O", "quadrupole_coupling_size_MHz": 2.24, "highest_NQR_line_MHz": 0.663}, "O7": {"Vzz_1e21_V_per_m2": 10.5, "asymmetry": 0.33, "Vzz_axis": "towards a neighbouring Te", "isotope": "17O", "quadrupole_coupling_size_MHz": 6.51, "highest_NQR_line_MHz": 1.91}, "O8": {"Vzz_1e21_V_per_m2": -4.97, "asymmetry": 0.41, "Vzz_axis": "at 89° to its shortest bond (to Mo)", "isotope": "17O", "quadrupole_coupling_size_MHz": 3.08, "highest_NQR_line_MHz": 0.896}, "O9": {"Vzz_1e21_V_per_m2": 10.6, "asymmetry": 0.74, "Vzz_axis": "towards a neighbouring Te", "isotope": "17O", "quadrupole_coupling_size_MHz": 6.59, "highest_NQR_line_MHz": 1.82}, "O10": {"Vzz_1e21_V_per_m2": -1.08, "asymmetry": 0.38, "Vzz_axis": "at 74° to its shortest bond (to Mo)", "isotope": "17O", "quadrupole_coupling_size_MHz": 0.666, "highest_NQR_line_MHz": 0.194}}}, "ground_state": {"method": "r²SCAN+U", "program": "our DFT code", "energy_above_hull_meV_per_atom": 0, "magnetic_order": "antiferromagnetic"}, "notes_on_the_results": {"notes": ["By Löwdin's projections, O1's p orbital along the axis of Vzz holds 1.50 electrons, and the two across it 1.81 each on average; O2's p orbital along the axis of Vzz holds 1.50 electrons, and the two across it 1.82 each on average; O3's p orbital along the axis of Vzz holds 1.50 electrons, and the two across it 1.82 each on average. These counts move charge from anions to cations, so they compare only between sites with like neighbours, and to about 0.03 electron. In our tests such counts followed large changes of a gradient, but not always those of about 10%.", "The gradient at Ni1, Ni2 and Ni3 is less sure than the known error says. In our repeats of gradients over 0.3 × 10²¹ V/m² that passed our other checks, our DFT code's and VASP's sizes differed by over a quarter at 17 of 48 sites of Ni and 12 of 44 of Ir, against 4% of all others."]}, "run_times": {"this_property": ["Our DFT code, r²SCAN+U single point with electric field gradients (64 atoms, 48 k-points, spin-polarised): 11 min on 16 vCPUs (AMD EPYC).", "Our DFT code, r²SCAN+U single point (64 atoms, 48 k-points, spin-polarised): 14 min on 16 vCPUs (AMD EPYC).", "Together these used 6.8 vCPU-hours."]}}